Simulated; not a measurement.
{"material": "amorphous SiO₂/largely crystalline HfO₂ with an oxide layer of 50% Al and 50% Eu", "family": "dipole layers between amorphous silica and largely crystalline hafnia", "design": {"dopant": "Eu", "codopant": "Al", "share": 50}, "added_cations_1e14_per_cm2": {"Al": 3.63, "Eu": 3.63}, "method": "Learned potentials made this structure. NEP89 quenched the two films, and PET-MAD relaxed them, and then, with every mass set to 25 u, melted the middle of the stack at 5000 K, held it at 3200 K for 4.5 ps, cooled it to 1400 K in 9 ps and then to 100 K, and relaxed it. r²SCAN in VASP at 420 eV (PAW, Γ point, dipole correction) then relaxed it for up to 12 steps, towards 0.12 eV/Å. Atoms tagged 0 stayed where the potentials put them, and those tagged 2 moved as one body. A threshold shift is the vacuum step of a blank, which is the same stack with a layer of HfO₂, less this stack's. The learned potential is poor for open 4f shells, so it melted Y in place of Eu, and only the DFT relaxation tells the two apart. There Eu is trivalent, with its 4f electrons held in the core, so their levels are left out of the gap. Our DFT code has no PAW file of Eu, Gd or Yb with 4f in the core, so VASP calculated these cells. The undoped ones are our DFT code's.", "check_against_measurements": "This method missed its check: for six elements, differences between mean shifts were 0.32 V off, where 0.25 was allowed and predicting no change gives 0.44. That supports a large change's direction, and not its size. The other quantities are unchecked. Measured with Al alone, in other stacks: +40 mV for each 10¹⁴/cm² (Suarez-Segovia et al., IEEE Electron Device Letters), and +0.12 V for 0.56 nm of its oxide (Zheng et al., IEEE Transactions on Electron Devices, 2022). No measured shift was compared for Eu.", "limits": "There is no silicon channel, gate metal or fixed charge, and the layer was put at the interface by hand. The potentials have no explicit long-range electrostatics. PET-MAD's energies favour large dipoles more than r²SCAN's do, so it probably exaggerates differences between layers. The slab's free faces can set its gap. The melt's height is fixed by an assumed volume for each oxide, which the added thickness mostly repeats.", "note": "This is one small glass. Its step scatters from glass to glass by 0.6 to 1.2 V, depending on the layer, so only the mean of many is a prediction. A state's shares are of its weight inside VASP's PAW spheres, and another division would give other shares.", "zero_of_the_shifts": "The blank only adds HfO₂ to HfO₂, which should shift nothing, yet its vacuum step lies 0.26 ± 0.05 V from that of the stack with no layer, for an unknown cause. So the zero of these shifts is unsure by about that much, and those from the blank were mostly more negative than the measured ones. This layer's mean shift is negative from the blank and positive from the stack with no layer, so the calculation doesn't show which way it moves a threshold.", "threshold_shift_of_all_cells_V": {"mean": -0.202, "standard_error": 0.072, "cells": 128, "mean_from_the_stack_with_no_layer": 0.062}, "r2SCAN": {"vacuum_step_hafnia_less_silica_eV": -1.566, "slab_gap_eV": 3.691, "highest_filled_state_shares": {"O": 0.94, "Si": 0.0, "Hf": 0.03, "Al": 0.0, "Eu": 0.02}, "lowest_empty_state_shares": {"O": 0.15, "Si": 0.0, "Hf": 0.84, "Al": 0.0, "Eu": 0.01}, "threshold_shift_V": -0.109, "largest_force_left_eV_per_angstrom": 1.026, "dopants": {"Al": {"effective_coordination_number": 4.16, "oxygen_bond_angstrom": 1.78, "share_of_its_oxygens_on_Si": 0.5, "share_of_its_oxygens_on_Hf": 0.57}, "Eu": {"effective_coordination_number": 4.81, "oxygen_bond_angstrom": 2.316, "share_of_its_oxygens_on_Si": 0.33, "share_of_its_oxygens_on_Hf": 0.78}}, "Si_O_Si_bridges": 40, "oxygens_on_one_Si": 16, "O_O_bonds": 0}, "structure_from_the_learned_potentials": {"cell_angstrom": [10.5, 10.5, 29.0], "elements": "O O O Si O O O Si Si Si O O O O Si O O O O O O O O O O Si Si O O O Si Si O Si O O Si O O O Si Si Si O Si O O Si O O O O O O O O Si O Si O O Si Si O Si O Si Si O Si O O O Hf O O Hf O O Hf O O O Hf O O Hf Hf Hf O O Hf Hf O O O Hf Hf O O O O O O O Hf O Hf Hf Hf O O O O O O O Hf O O Hf O O Hf O Hf O O O Hf Hf O Hf O O O O O O O O Hf Hf O Al Eu Eu O Al O O O O Eu O O O O O Eu Al O Al O", "tags": "10011101101011011000001010011010111000100000101001110010001011000011011122122111111212222111221121222212211112121222111122112111111121211222212111111111111111111111", "positions_angstrom": [[8.177, 0.032, 12.837], [8.244, 7.063, 5.158], [1.873, 1.411, 6.977], [5.886, 2.816, 14.441], [3.407, 6.6, 12.624], [2.275, 6.365, 10.215], [1.326, 9.439, 7.246], [6.369, 6.514, 10.35], [10.006, 2.688, 9.651], [7.905, 9.722, 8.454], [7.734, 4.377, 11.863], [9.821, 8.393, 6.436], [5.46, 7.783, 9.916], [2.027, 3.284, 12.701], [4.308, 3.884, 6.366], [0.304, 10.022, 11.42], [5.854, 3.195, 10.167], [9.495, 9.501, 8.783], [7.973, 9.884, 5.243], [5.726, 4.216, 5.643], [7.394, 2.097, 5.51], [3.8, 10.243, 7.472], [4.516, 8.904, 17.064], [7.485, 3.846, 7.56], [7.329, 5.888, 9.228], [7.238, 3.66, 5.947], [0.405, 1.994, 6.727], [0.981, 2.924, 10.262], [5.517, 5.466, 11.2], [1.698, 5.361, 7.713], [7.568, 0.309, 14.292], [2.68, 9.256, 8.094], [3.404, 3.62, 10.568], [1.849, 10.102, 11.052], [9.21, 1.748, 10.665], [7.784, 0.582, 7.573], [1.443, 4.853, 6.183], [3.001, 4.612, 5.672], [4.688, 2.898, 15.558], [8.394, 4.509, 5.168], [8.338, 4.94, 8.418], [3.43, 1.327, 7.367], [1.965, 6.646, 8.652], [0.536, 7.417, 8.709], [6.346, 8.816, 10.893], [4.382, 4.26, 7.97], [9.335, 4.215, 9.489], [0.031, 8.687, 7.839], [7.431, 8.528, 7.415], [2.254, 9.817, 9.526], [2.514, 1.051, 11.412], [2.552, 8.734, 11.714], [0.649, 3.451, 6.09], [0.347, 5.81, 5.379], [7.106, 9.817, 9.861], [4.195, 2.248, 6.279], [9.213, 5.822, 5.694], [9.158, 5.789, 7.321], [6.203, 4.009, 11.584], [9.852, 1.128, 5.846], [6.154, 1.17, 14.322], [2.257, 2.685, 11.241], [8.248, 0.815, 6.019], [3.086, 7.684, 8.034], [8.273, 8.459, 6.0], [10.147, 2.132, 8.122], [2.188, 7.066, 11.679], [4.424, 3.3, 9.354], [3.798, 1.894, 8.839], [5.33, 7.676, 16.283], [4.446, 0.745, 18.9], [5.451, 9.32, 12.1], [9.232, 1.063, 21.566], [5.308, 9.899, 22.267], [3.357, 5.55, 18.827], [4.035, 2.757, 23.464], [5.508, 6.22, 21.954], [9.582, 3.555, 16.529], [9.534, 7.969, 21.094], [0.901, 2.594, 17.369], [5.863, 2.778, 19.861], [5.334, 7.011, 19.284], [10.478, 1.346, 13.4], [2.928, 7.782, 23.211], [2.598, 8.63, 14.494], [1.14, 4.433, 21.771], [5.402, 2.686, 21.924], [7.862, 1.02, 23.102], [0.47, 6.429, 21.754], [1.121, 2.258, 15.392], [1.042, 6.238, 19.868], [0.508, 9.632, 17.641], [2.688, 4.436, 23.074], [3.489, 9.737, 23.659], [8.993, 3.86, 21.213], [7.278, 6.781, 20.995], [0.069, 2.631, 22.031], [2.596, 0.541, 19.694], [6.107, 8.168, 22.756], [6.956, 6.007, 23.452], [3.894, 4.34, 21.428], [6.422, 4.405, 21.547], [2.854, 3.145, 17.921], [8.822, 9.541, 23.064], [1.233, 8.377, 22.301], [7.068, 7.811, 19.267], [6.315, 1.242, 17.234], [6.467, 0.734, 19.286], [7.557, 3.996, 19.595], [8.083, 7.641, 22.626], [0.564, 4.359, 18.357], [9.23, 2.69, 23.584], [10.036, 1.043, 17.19], [1.557, 2.766, 23.636], [1.658, 6.191, 23.515], [1.212, 0.774, 22.096], [9.429, 8.255, 17.578], [3.486, 7.578, 18.497], [0.169, 9.677, 15.531], [1.446, 2.36, 20.08], [10.319, 9.87, 21.503], [3.961, 7.81, 21.553], [1.513, 7.832, 17.608], [2.101, 4.328, 19.681], [6.245, 0.077, 23.842], [4.11, 8.289, 13.341], [7.214, 3.602, 15.077], [8.922, 6.61, 14.016], [8.525, 5.901, 18.878], [10.336, 6.347, 18.117], [8.975, 4.929, 15.115], [6.233, 9.401, 20.369], [7.994, 4.333, 22.949], [2.939, 9.125, 19.595], [6.525, 0.958, 21.538], [6.872, 4.057, 17.685], [7.514, 9.706, 18.314], [6.755, 2.772, 23.432], [9.386, 6.066, 22.962], [3.911, 0.96, 21.588], [4.113, 6.048, 23.473], [7.976, 2.386, 16.91], [2.787, 1.156, 23.235], [10.388, 6.07, 16.112], [0.743, 2.9, 13.74], [0.631, 7.711, 14.645], [4.269, 0.761, 16.738], [0.744, 6.894, 12.396], [7.954, 8.917, 16.794], [0.488, 10.134, 19.624], [10.073, 4.221, 13.685], [6.823, 7.545, 17.004], [7.394, 7.481, 11.293], [4.665, 4.358, 17.362], [8.569, 1.301, 15.162], [5.439, 7.812, 14.703], [2.083, 0.594, 17.652], [7.523, 9.52, 15.253], [8.195, 2.194, 18.959], [9.212, 5.909, 12.063], [9.595, 0.661, 11.993], [4.403, 6.416, 16.694], [10.32, 0.88, 15.187], [5.552, 3.361, 12.94]]}, "structure_after_r2SCAN": {"cell_angstrom": [10.5, 10.5, 29.0], "elements": "O O O Si O O O Si Si Si O O O O Si O O O O O O O O O O Si Si O O O Si Si O Si O O Si O O O Si Si Si O Si O O Si O O O O O O O O Si O Si O O Si Si O Si O Si Si O Si O O O Hf O O Hf O O Hf O O O Hf O O Hf Hf Hf O O Hf Hf O O O Hf Hf O O O O O O O Hf O Hf Hf Hf O O O O O O O Hf O O Hf O O Hf O Hf O O O Hf Hf O Hf O O O O O O O O Hf Hf O Al Eu Eu O Al O O O O Eu O O O O O Eu Al O Al O", "tags": "10011101101011011000001010011010111000100000101001110010001011000011011122122111111212222111221121222212211112121222111122112111111121211222212111111111111111111111", "positions_angstrom": [[8.183, 0.021, 12.722], [8.244, 7.063, 5.158], [1.873, 1.411, 6.977], [5.804, 2.781, 14.255], [3.295, 6.782, 12.843], [2.308, 6.458, 10.248], [1.326, 9.439, 7.246], [6.334, 6.557, 10.289], [10.006, 2.718, 9.631], [7.905, 9.722, 8.454], [7.706, 4.354, 11.714], [9.821, 8.393, 6.436], [5.433, 7.85, 9.879], [1.955, 3.407, 12.632], [4.308, 3.884, 6.366], [0.314, 10.078, 11.357], [5.87, 3.19, 10.061], [9.495, 9.501, 8.783], [7.973, 9.884, 5.243], [5.726, 4.216, 5.643], [7.394, 2.097, 5.51], [3.8, 10.243, 7.472], [4.66, 8.943, 16.886], [7.485, 3.846, 7.56], [7.323, 5.92, 9.194], [7.238, 3.66, 5.947], [0.405, 1.994, 6.727], [0.999, 2.937, 10.203], [5.467, 5.492, 11.105], [1.698, 5.361, 7.713], [7.555, 0.326, 14.158], [2.68, 9.256, 8.094], [3.411, 3.662, 10.534], [1.865, 10.174, 11.037], [9.19, 1.802, 10.638], [7.784, 0.582, 7.573], [1.443, 4.853, 6.183], [3.001, 4.612, 5.672], [4.553, 2.869, 15.308], [8.394, 4.509, 5.168], [8.338, 4.94, 8.418], [3.43, 1.327, 7.367], [1.965, 6.646, 8.652], [0.536, 7.417, 8.709], [6.371, 8.86, 10.834], [4.382, 4.26, 7.97], [9.363, 4.25, 9.468], [0.031, 8.687, 7.839], [7.431, 8.528, 7.415], [2.287, 9.829, 9.529], [2.529, 1.119, 11.406], [2.568, 8.824, 11.749], [0.649, 3.451, 6.09], [0.347, 5.81, 5.379], [7.11, 9.884, 9.838], [4.195, 2.248, 6.279], [9.213, 5.822, 5.694], [9.158, 5.789, 7.321], [6.179, 4.024, 11.463], [9.852, 1.128, 5.846], [6.096, 1.129, 14.163], [2.257, 2.747, 11.214], [8.248, 0.815, 6.019], [3.086, 7.684, 8.034], [8.273, 8.459, 6.0], [10.147, 2.132, 8.122], [2.161, 7.155, 11.723], [4.42, 3.301, 9.329], [3.798, 1.894, 8.839], [5.476, 7.724, 16.095], [4.322, 0.838, 18.64], [5.498, 9.458, 12.014], [9.059, 1.342, 21.263], [5.136, 10.178, 21.964], [3.219, 5.739, 18.5], [3.862, 3.036, 23.162], [5.335, 6.499, 21.651], [9.479, 3.64, 16.397], [9.363, 8.25, 20.802], [0.744, 2.745, 17.219], [5.642, 3.053, 19.519], [5.175, 7.199, 19.146], [10.46, 1.408, 13.311], [2.755, 8.061, 22.908], [3.053, 9.31, 14.583], [0.967, 4.712, 21.468], [5.229, 2.966, 21.621], [7.689, 1.299, 22.799], [0.297, 6.708, 21.451], [1.039, 2.424, 15.269], [0.913, 6.552, 19.568], [0.736, 9.712, 17.571], [2.515, 4.715, 22.771], [3.316, 10.016, 23.356], [8.831, 4.11, 20.937], [7.142, 7.034, 20.732], [-0.104, 2.91, 21.728], [2.473, 0.85, 19.4], [5.934, 8.447, 22.453], [6.784, 6.286, 23.149], [3.721, 4.619, 21.126], [6.249, 4.684, 21.244], [2.679, 3.352, 17.828], [8.649, 9.82, 22.762], [1.06, 8.656, 21.998], [6.889, 8.064, 19.069], [6.187, 1.411, 16.991], [6.323, 0.94, 18.998], [7.424, 4.171, 19.32], [7.91, 7.92, 22.323], [0.407, 4.543, 18.19], [9.058, 2.969, 23.281], [9.983, 1.124, 17.033], [1.384, 3.045, 23.333], [1.485, 6.47, 23.212], [1.039, 1.053, 21.793], [9.535, 8.469, 17.52], [3.439, 7.684, 18.122], [0.342, 9.807, 15.463], [1.324, 2.59, 19.836], [10.146, 10.149, 21.2], [3.788, 8.089, 21.25], [1.605, 7.862, 16.973], [1.981, 4.566, 19.415], [6.072, 0.356, 23.539], [4.244, 8.509, 13.266], [7.115, 3.553, 14.903], [8.34, 6.506, 13.82], [8.401, 6.003, 18.684], [10.139, 6.449, 17.897], [8.797, 5.026, 14.966], [6.042, 9.641, 20.102], [7.821, 4.612, 22.646], [2.421, 9.354, 18.809], [6.352, 1.237, 21.235], [6.879, 4.203, 17.394], [7.456, 9.9, 18.127], [6.582, 3.051, 23.129], [9.214, 6.345, 22.659], [3.738, 1.239, 21.285], [3.94, 6.327, 23.17], [7.927, 2.436, 16.709], [2.614, 1.435, 22.932], [10.146, 6.263, 15.888], [0.638, 3.016, 13.625], [1.143, 7.923, 14.734], [4.161, 0.662, 16.339], [0.712, 7.0, 12.404], [8.057, 9.054, 16.697], [0.34, 10.501, 19.408], [9.962, 4.32, 13.58], [6.925, 7.639, 16.892], [7.369, 7.532, 11.221], [4.615, 4.328, 17.159], [8.54, 1.341, 15.005], [5.588, 7.807, 14.507], [1.999, 0.918, 17.387], [7.554, 9.561, 15.149], [8.019, 2.33, 18.769], [9.148, 5.992, 11.95], [9.591, 0.695, 11.922], [4.479, 6.502, 16.496], [10.315, 0.969, 15.111], [5.483, 3.334, 12.768]]}, "run_times": ["melt and quench of 2 cells with the learned potential PET-MAD, 64 runs (164 atoms): 2,429 to 6,359 s each on 4 vCPUs (AMD EPYC, Intel Xeon).", "r²SCAN relaxation in VASP, 128 runs (164 atoms): 1,006 to 4,947 s each on 16 vCPUs (AMD EPYC, Intel Xeon).", "HSE06 single point in VASP, 4 runs (164 atoms): 1,212 to 1,855 s each on 16 vCPUs (AMD EPYC)."]}